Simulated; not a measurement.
{"step": "AlH(CH3)2F* → AlH(CH3)F* + CH3*", "face": "RuAl(100)", "about": "Part of a network of reactions for the thermal atomic layer deposition of RuAl on itself. The slab was cut from the crystal at rev-vdW-DF2's lattice (a = 2.993 Å), and is 8.8 Å thick, with its lowest 57% of atoms held and Al outermost. In rev-vdW-DF2 it had the lowest surface energy of 8 endings of 5 low-index faces that aren't polar, each in its smallest cell, at chemical potentials midway between those of the film's equilibria with its two neighbouring solids. In rev-vdW-DF2's tests of this slab with Cl, CO and an adatom, a finer k-mesh than the energies' moved an energy of adsorption by up to 0.02 eV (0.9%), a wider cell (where the site was the same) by 0.02 eV (0.9%), and more held layers by 0.02 eV (1.2%), where the percentages are of those energies' mean size.", "method": "Plane-wave PAW DFT in our DFT code. rev-vdW-DF2 made the structures and vibrations, from starts that learned potentials proposed, and r²SCAN+rVV10, optB88-vdW and RPBE are single points on those structures. optB88-vdW is close kin to rev-vdW-DF2, so their agreement shows little, and RPBE has no dispersion, so it binds large fragments too weakly. A star marks what is adsorbed. Each fragment is alone in its cell on a clean face, where a film that grows is crowded and rough. Energies are electronic, with no zero-point energy unless they say so. The slab is Al48Ru36, with its lowest 48 atoms held, in a cell of 1.07 nm² by 27.5 Å, with a dipole correction. Its k-mesh is 2×2 shifted for structures and 3×3 for energies, which are extrapolated from a Gaussian smearing of 0.2 eV. Each energy had a search for lower electronic states. rev-vdW-DF2's also tested for a magnet, and the other methods have spin only where it found one. Wavenumbers are with the slab held still, so by the reduced mass the stretch of a bond to one of its atoms is too low, by up to about half where that atom is much the lighter. Reactants and products are each at their lowest found, and apart, from runs that aren't among those timed here. Atoms count as bonded within 1.22 times the sum of their covalent radii plus 0.1 Å, and hollows of different stacking aren't told apart.", "search": "The learned potential PET-MAD began 18 scans and 40 guesses with the bonds half made, and refined the lowest, which it also tried at 24 other places. Another learned potential climbed from 32 copies of the lowest tops. DFT tried 1 of the lowest paths, and a lower one may exist. Moves between sites and conformers are taken to be faster than the step. One calculator jumped between all these structures, which is the likely cause of any warning on its trajectory's energy.", "known_errors": ["Against 15 barriers of small molecules on Ru, Rh, Ir and NiAl, derived from measurements (three are those of functionals that match molecular beams, one of them RPBE), the mean absolute error was 0.41 eV (46% of the mean size) in rev-vdW-DF2, 0.50 (55%) in r²SCAN+rVV10, 0.35 (39%) in optB88-vdW and 0.16 (18%) in RPBE. On average rev-vdW-DF2 put the 7 from the gas 0.56 eV (77%) too low, the 5 splittings on the surface 0.29 eV (31%) too low and the 3 recombinations 0.28 eV (22%) too high. In rev-vdW-DF2, 29 differences between them of over 0.2 eV (0.87 on average) were 58% off, and 86% had the right sign. So rev-vdW-DF2 missed our pass mark (0.2 eV and 25%, with differences under 50% off and 85% right in sign). RPBE met it. Trends between faces are barely tested. No measured case had a halogen, a precursor or a large ligand, or was on Mo or a silicide.", "In all 26 whole reactions that were checked against tabulated enthalpies (of metal halides, carbonyls and RuO₄), all four methods put the way from the gaseous precursor to the film too far uphill, by a mean 1.6 to 1.9 eV a molecule (47% to 57% of the mean size). Their spread doesn't show this error, and how it's shared among the steps is unknown.", "A random 162 steps were searched again on PET-MAD alone, about three times as hard and from another seed. In rev-vdW-DF2 its top was over 0.1 eV lower (about 14% of a typical barrier) in 24, and that much higher in 11. Only 10 of the lower ones were converged saddles that lead to the products, and those were at most 0.5 eV lower.", "As a test of the program alone, VASP made r²SCAN+rVV10 single points on the same structures for 1099 steps of smaller fragments without spin. Its barriers differed from our DFT code's by a mean 0.004 eV (0.6% of their mean size), and by at most 0.03."], "outcome": "The top is a saddle that was converged on DFT's forces, with a negative curvature along its mode. DFT relaxations from its two sides gave the structures before and after it. Those could stop at 0.05 eV/Å, so either may be a shelf and no true minimum. The Al–C distance is already 2.70 Å in the minimum before this saddle, which is past what counts as a bond. ", "top_above_the_reactants_eV": {"rev-vdW-DF2": 0.62, "r²SCAN+rVV10": 0.75, "optB88-vdW": 0.56, "RPBE": 0.51, "range": "0.24 eV, 39% of their mean size (0.19 eV without RPBE)"}, "reaction_energy_eV": {"rev-vdW-DF2": 0.0, "r²SCAN+rVV10": 0.15, "optB88-vdW": -0.08, "RPBE": -0.22, "range": "0.37 eV, 329% of their mean size (0.23 eV without RPBE)", "signs": "differ"}, "rates": {"about": "By transition-state theory, at kT/h over the highest in free energy of the top and the two sides, with no tunnelling, diffusion or count of equivalent paths. Where two fragments meet, a constant is per site, and is to be multiplied by both coverages. The adsorbate's atoms vibrate harmonically on a rigid slab, with imaginary modes and those under 50 cm⁻¹ raised to that, which understates the entropy of what is loosely bound.", "°C": [200, 300, 400], "forward": {"rev-vdW-DF2_zero_point_change_to_the_top_eV": -0.02, "rev-vdW-DF2_prefactor_over_the_top_at_300_°C_per_s": "3.3e+12", "log10_rate_constant_per_s": {"rev-vdW-DF2": [6.0, 7.2, 8.0], "r²SCAN+rVV10": [4.7, 6.1, 7.0], "optB88-vdW": [6.7, 7.7, 8.4], "RPBE": [7.2, 8.2, 8.8], "range": [2.5, 2.1, 1.8], "range_without_RPBE": [2.0, 1.6, 1.4]}}, "backward": {"rev-vdW-DF2_zero_point_change_to_the_top_eV": -0.01, "rev-vdW-DF2_prefactor_over_the_top_at_300_°C_per_s": "4.7e+11", "log10_rate_constant_per_s": {"rev-vdW-DF2": [5.2, 6.3, 7.1], "r²SCAN+rVV10": [5.5, 6.6, 7.3], "optB88-vdW": [5.0, 6.2, 7.0], "RPBE": [4.1, 5.4, 6.3], "range": [1.4, 1.2, 1.0], "range_without_RPBE": [0.5, 0.4, 0.3]}}}, "in_rev-vdW-DF2": {"apart": {"AlH(CH3)2F*": "Al to 4 Al and 1 Ru; C to 1 Al (×2); F to 1 Al; H to 1 Al", "AlH(CH3)F*": "Al to 4 Al and 1 Ru; F to 1 Al; H to 1 Al", "CH3*": "C to 1 Al"}, "along_the_path": {"before": {"eV_against_the_top_on_the_structures_mesh": -0.41, "parting_Al1–C6_Å": 2.7, "bonded": "Al to 4 Al and 1 Ru; C to 1 Al; F to 1 Al; H to 1 Al"}, "top": {"eV_against_the_top_on_the_structures_mesh": 0.0, "parting_Al1–C6_Å": 3.79, "bonded": "Al to 4 Al and 1 Ru; C to 2 Al; F to 1 Al; H to 1 Al"}, "after": {"eV_against_the_top_on_the_structures_mesh": -0.61, "parting_Al1–C6_Å": 5.04, "bonded": "Al to 4 Al and 1 Ru; C to 1 Al; F to 1 Al; H to 1 Al"}}, "at_the_top": {"bonds_to_the_slab_Å": {"Al1–Ru(s)": [2.59], "Al1–Al(s)": [2.6, 2.71, 3.01, 3.06], "C6–Al(s)": [2.23, 2.3], "F10–Al(s)": [1.86], "H11–Al(s)": [1.75]}, "own_bonds_Å": {"Al1–C2": 1.97, "Al1–F10": 1.86, "Al1–H11": 1.77}, "bader_charge_e": -1.24, "bader_charges_e": {"Al1": 2.11, "C2": -0.7, "C6": -0.81, "F10": -0.96}, "work_function_eV": {"clean": 3.36, "with_it": 3.78}, "d_band_centre_of_the_bonded_atoms_when_clean_eV": -1.24, "largest_move_of_a_slab_atom_Å": 0.48, "wavenumbers_cm-1": "184i 86 128 141 155 173 190 207 219 244 347 370 394 455 600 622 628 649 678 1162 1177 1215 1323 1362 1376 1404 1407 2839 2912 2930 2995 3014 3021", "structure_Å": "Al1 0.00 0.00 1.79; C2 -0.73 0.53 3.54; H3 0.07 0.38 4.28; H4 -1.60 -0.07 3.85; H5 -1.03 1.59 3.58; C6 -3.73 0.65 1.97; H7 -3.52 -0.34 2.41; H8 -3.18 1.41 2.54; H9 -4.81 0.77 2.24; F10 1.78 0.52 1.96; H11 0.27 -1.75 1.93; Ru(s) -0.24 0.20 -0.78; Al(s) 0.26 -2.04 0.20; Al(s) -0.65 2.41 0.02; Al(s) 2.04 0.65 0.13; Al(s) -2.53 -0.11 0.16; Al(s) -4.66 1.39 0.08"}}, "run_times": ["a search for a fragment's poses with the learned potential PET-MAD (95 atoms): 429 s on 16 vCPUs (AMD EPYC).", "a search for a step's saddles with the learned potential PET-MAD (95 atoms): 1,181 s on 16 vCPUs (AMD EPYC).", "rev-vdW-DF2 search for a saddle and its ends in our DFT code, with the learned potential PET-MAD choosing the steps, 3 runs (95 atoms): 309 to 530 s each on 16 vCPUs (AMD EPYC).", "rev-vdW-DF2 relaxation of a slab in our DFT code (84 atoms): 28 s on 16 vCPUs (AMD EPYC).", "rev-vdW-DF2 single point on a slab in our DFT code, with a search for lower electronic states, 3 runs (84 to 95 atoms): 16 to 676 s each on 16 vCPUs (AMD EPYC, Intel Xeon).", "r²SCAN+rVV10 single point on a slab in our DFT code, with a search for lower electronic states, 2 runs (84 to 95 atoms): 105 to 147 s each on 16 vCPUs (AMD EPYC).", "optB88-vdW single point on a slab in our DFT code, with a search for lower electronic states, 2 runs (84 to 95 atoms): 30 to 42 s each on 16 vCPUs (AMD EPYC).", "RPBE single point on a slab in our DFT code, with a search for lower electronic states, 2 runs (84 to 95 atoms): 25 to 45 s each on 16 vCPUs (AMD EPYC).", "searches for saddles and their ends with a learned potential, and not DFT (95 atoms): 29 s on one shared H100.", "rev-vdW-DF2 force constants of an adsorbate by finite differences in our DFT code, 2 runs (95 atoms): 356 to 631 s each on 16 vCPUs (AMD EPYC, Intel Xeon)."]}